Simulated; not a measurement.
{"formula": "Ti5Au2Al", "space_group": "I4/mmm", "property": "Bader charges", "method": {"name": "r²SCAN, with Bader's analysis of the density", "program": "our DFT code", "known_error": "In our tests on over 100 crystals, our DFT code's and VASP's mean charges of an element differed by 0.01 e in the median, and by about 0.3 e at most, in perchlorates, where our DFT code's match a calculation with all the electrons."}, "notes": ["Sites are numbered by element in the order of the structure's list, and are given only where an element's atoms differ by 0.05 e or more.", "A Bader charge is not an oxidation state: in a salt it's usually smaller, and in an alloy it also counts how the atoms share the space.", "Our own script averages the atoms' charges, and gives any maximum of the density on a bond between two like atoms of a non-metal or metalloid to those atoms.", "Electrons between the atoms, as in an electride, count as an atom's unless the density has a maximum there.", "The values leave out spin–orbit coupling.", "The remaining notes are on the crystal's structure and ground state.", "r²SCAN can give a metal moments that are too large, or that the real one lacks, and can choose the wrong order."], "caution": "The crystal's structure or ground state is in some doubt; see the notes after the results.", "structure": {"cell": {"a": 4.061, "c": 16.283}, "sites": [["Ti", "2a", 0, 0, 0], ["Ti", "8g", 0, 0.5, 0.1246], ["Au", "4e", 0, 0, 0.2558], ["Al", "2b", 0, 0, 0.5]], "relaxed_in": "r²SCAN", "starting_structure": "a calculated one from the Alexandria database"}, "values": {"mean_charges_e": {"Ti": 0.72, "Au": -1.24, "Al": -1.13}, "charges_of_unlike_sites_e": {"Ti1": 0.48, "Ti2": 0.78}, "mean_basin_volumes_Å3": {"Ti": 13.6, "Au": 22.5, "Al": 21.3}}, "ground_state": {"method": "r²SCAN", "program": "our DFT code", "energy_above_hull_meV_per_atom": 78, "magnetic_order": "antiferromagnetic", "kind_of_order_is_decided_in_this_method": false}, "notes_on_the_results": {"notes": ["The remaining notes are on the crystal's structure and ground state.", "The magnetic order is undecided, since the lowest states are too close to rank with confidence."]}, "run_times": {"this_property": ["Our DFT code, r²SCAN single point with Bader charges (16 atoms, 392 k-points, spin-polarised): 35 s on 16 vCPUs (AMD EPYC)."]}}